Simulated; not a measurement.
{"material": "amorphous Co₇₅B₁₄Fe₁₁", "nominal_atomic_percent": {"B": 14.0, "Co": 75.0, "Fe": 11.0}, "how_its_cells_were_made": "The learned potential PET-OMat-S 1.0 cooled 4 melts of about 100 atoms (starting temperature 2700 to 2800 K) at 74 to 78 K/ps, with its pressure corrected to DFT's, to 45% of their starting temperature, and then to 300 K in a few ps. VASP, in r²SCAN at one k-point, with collinear spin from a ferromagnetic start, then relaxed each glass's atoms and volume at 0 K. So fast a quench leaves more disorder than a real glass has, and the composition may really crystallise or unmix.", "cell": "Number 3 of 4. One cell's values scatter about the glass's.", "atoms_in_the_cell": {"B": 14, "Co": 74, "Fe": 11}, "structure": {"method": "A learned potential's quench, relaxed in r²SCAN by VASP.", "cubic_cell_side_angstrom": 10.045, "positions_angstrom": {"B": [[2.08, 5.51, 6.83], [9.6, 4.42, 0.25], [5.92, 8.13, 9.08], [0.12, 8.94, 8.69], [9.18, 0.3, 2.29], [0.05, 3.14, 7.75], [6.26, 4.18, 6.39], [0.22, 6.04, 9.93], [1.58, 5.0, 3.16], [7.5, 3.78, 3.54], [7.29, 1.94, 9.09], [7.72, 8.95, 5.75], [0.48, 0.4, 5.74], [3.11, 8.14, 3.4]], "Co": [[0.9, 9.41, 2.31], [7.84, 1.39, 0.99], [1.58, 7.16, 2.61], [7.37, 4.05, 9.69], [4.56, 0.73, 5.9], [6.59, 7.11, 2.03], [7.98, 5.73, 3.42], [3.83, 7.54, 9.46], [9.88, 3.76, 3.6], [2.27, 1.1, 1.39], [5.32, 8.61, 0.84], [3.9, 2.8, 1.72], [3.03, 1.18, 7.75], [0.36, 7.91, 0.5], [3.5, 8.85, 5.26], [1.53, 2.12, 9.48], [7.24, 9.54, 2.19], [7.15, 7.89, 4.1], [4.27, 4.82, 0.5], [0.05, 5.55, 1.91], [1.96, 4.24, 5.09], [5.03, 8.77, 3.16], [4.21, 5.26, 6.07], [3.98, 0.8, 9.86], [7.32, 8.08, 7.69], [5.36, 6.7, 7.68], [9.37, 7.0, 8.32], [5.75, 4.33, 4.38], [7.86, 8.41, 0.05], [4.17, 6.73, 1.9], [8.38, 3.75, 1.73], [2.02, 3.29, 7.22], [1.63, 7.15, 8.6], [3.64, 4.74, 3.14], [1.91, 9.29, 6.93], [6.42, 2.34, 5.46], [4.27, 2.39, 4.09], [6.25, 2.41, 2.73], [5.72, 2.59, 0.3], [5.53, 4.33, 8.28], [9.01, 7.76, 2.44], [5.65, 8.41, 5.88], [4.21, 3.04, 6.41], [2.29, 1.49, 5.51], [8.16, 4.24, 5.38], [8.47, 0.32, 8.61], [1.23, 8.78, 4.63], [1.01, 4.6, 8.87], [0.44, 1.1, 7.69], [6.27, 0.17, 9.58], [3.57, 3.1, 9.15], [5.44, 1.93, 8.02], [0.56, 1.11, 3.84], [8.98, 9.37, 4.15], [3.29, 7.29, 6.96], [3.02, 8.82, 1.37], [6.09, 4.73, 1.98], [4.99, 0.7, 1.91], [9.49, 9.01, 6.77], [0.02, 4.93, 6.63], [3.32, 5.34, 8.43], [8.53, 0.99, 5.8], [2.05, 2.8, 3.29], [6.56, 6.14, 5.76], [2.04, 9.55, 9.33], [2.21, 6.1, 0.6], [0.16, 6.04, 4.34], [9.27, 2.62, 9.5], [0.89, 7.16, 6.39], [0.01, 0.27, 0.26], [8.68, 6.97, 5.77], [0.13, 2.1, 1.72], [0.1, 2.67, 5.75], [6.02, 6.26, 9.9]], "Fe": [[3.12, 0.35, 3.46], [2.53, 6.49, 4.7], [7.7, 5.41, 7.72], [1.73, 3.83, 1.15], [4.49, 9.28, 7.94], [7.96, 2.85, 7.34], [8.24, 6.1, 0.62], [8.34, 1.84, 3.58], [6.37, 0.26, 4.36], [6.71, 0.3, 7.02], [4.91, 6.66, 4.19]]}}, "density": {"method": "The volume that VASP's r²SCAN gave after the learned potential's quench.", "known_error": "Against 31 measured amorphous metals it was 3% high on average, and its root-mean-square error in a change was 9%.", "g_per_cm3": 8.4}}